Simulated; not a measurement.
{"material": "La₀.₅Y₀.₅ScO₃/K₀.₅Ag₀.₅SbO₃ on La₀.₅Y₀.₅ScO₃(001)", "family": "junctions of perovskite oxides", "design": {"substrate": "La0.5Y0.5ScO3", "face": "001", "first": "La0.5Y0.5ScO3", "second": "K0.5Ag0.5SbO3"}, "junction": "La₀.₅Y₀.₅ScO₃/K₀.₅Ag₀.₅SbO₃ on La₀.₅Y₀.₅ScO₃(001)", "structure": "perovskite", "substrate": "La₀.₅Y₀.₅ScO₃", "face": "(001)", "method": {"program": "dft", "version": "0.2.0 for most permittivities and relaxations of superlattices", "settings": "PAW at 520 eV. Each layer is relaxed in r²SCAN as a strained bulk crystal. Its band edges are those of a dielectric-dependent hybrid, which is PBE0 with its share of exact exchange set once to the inverse of the layer's electronic permittivity in r²SCAN. r²SCAN adds the shifts from a finer k-mesh and from spin–orbit coupling. The potentials at the atoms of an r²SCAN superlattice line up the two layers, whose middles are held while the interfaces relax, and the barriers are the mean of its two interfaces'."}, "check_against_measurements": {"summary": "The barrier for holes was compared with five measured junctions (Schafranek et al., 2011; Treske et al., 2015; Baniecki et al., 2017; Kim et al., 2019; Hoffmann et al., 2026), which are too few for a verdict. Two of the five are photoemission values that their authors think 0.3 and 0.4 eV too small, and two more junctions were left out since laboratories disagree. Its mean error was 0.58 eV in a value, more than the measured values' mean size of 0.34 eV, and 0.43 eV in a change between two junctions, which beats predicting no change (0.73 eV) only through one of the five. Two barriers calculated as 1.1 eV were measured as 0.16 and 0.30 eV, and one calculated as −0.54 eV as 0.15 eV. HSE06, which hadn't been chosen beforehand, did better on the same five, with 0.37 eV in a value and 0.16 eV in a change. The barrier for electrons did worse than predicting no change, with a mean error of 1.2 eV on six junctions, whose values were derived from valence offsets and gaps, or from tunnelling fits that their authors call underestimates (Kim et al., 2017 and 2019; Cho et al., 2021). Alloys and the gaps are unchecked.", "properties": {"barrier for holes": {"bar": "missed, with too few cases, an error in a change of 0.43 eV, against a bar of 0.35 and 0.73 for predicting no change, and an error in a value of 0.58 eV, against a bar of 0.17", "least_change_taken_as_resolved": "0.75 eV"}}, "failed": {"barrier for electrons": "an error in a change of 0.83 eV, against a bar of 0.13 and 0.27 for predicting no change"}}, "warnings": "An alloy is one small ordered cell, the interfaces are undoped, and the atoms don't vibrate. Whether a layer could be grown, or would relax its strain, separate or take another structure, is untested. Each bulk layer keeps a centre of inversion, so a ferroelectric is calculated unpolarised. The superlattice's free planes can polarise. In five junctions with a titanate, barring their moves in the plane changed the r²SCAN line-up by up to 0.05 eV. Relaxed in the DFT code's r²SCAN, eleven alloys' lattice constants lay from 0.1% below to 0.8% above the interpolated ones, so an alloy's strains can be out by that much. Two B cations in equal amounts are in rock-salt order, whose gap may be far from a random alloy's. The layers share an AO plane at one interface and a BO₂ plane at the other, and the barriers are the mean of the two. Those planes leave no charge even where the cations' valences differ, so any electron gas is left out.", "definitions": "The barrier for electrons is the second layer's conduction edge less the first's, and that for holes is the first's valence edge less the second's. Of the four methods, the last is the result, and the only one that the check against measurements speaks of. The substrate only sets the lattice in the plane. Strain is positive under tension, against a lattice that in an alloy is interpolated linearly between calculated ones.", "barriers_from_the_first_layer_into_the_second_eV": {"r²SCAN": {"electrons": -3.83, "holes": -0.456}, "HSE06": {"electrons": -4.663, "holes": -0.267}, "dielectric-dependent hybrid": {"electrons": -4.648, "holes": -0.659}, "that hybrid with spin–orbit coupling": {"electrons": -4.635, "holes": -0.673}}, "calculated_alignment": "straddling (type I)", "layers": [{"material": "La₀.₅Y₀.₅ScO₃", "is_an_ordered_model_of_an_alloy": true, "strains_along_the_cell_vectors_in_the_plane_percent": [0.0, 0.0], "principal_strains_in_the_plane_percent": [0.0, 0.0], "strain_along_the_growth_percent": 0.28, "mean_bonds_A": {"Sc–O": 2.104}, "mean_B_O_B_angles_degrees": {"in the plane": 145.0, "across the plane": 142.2}, "electronic_permittivity_r2scan": 4.5, "share_of_exact_exchange": 0.222, "orbitals_of_the_edges_r2scan": {"valence": {"O 2p": 0.952, "La 5p": 0.012, "La 5d": 0.012, "Y 4d": 0.015}, "conduction": {"O 2p": 0.038, "Sc 3d": 0.688, "La 5d": 0.098, "La 4f": 0.153, "Y 4d": 0.023}}, "gap_eV": {"r²SCAN": 4.562, "HSE06": 5.861, "dielectric-dependent hybrid": 6.325, "that hybrid with spin–orbit coupling": 6.313}, "structure_before_relaxing_A": {"symbols": ["O", "O", "O", "O", "O", "O", "O", "O", "O", "O", "O", "O", "Sc", "Sc", "Sc", "Sc", "La", "Y", "La", "Y"], "cell": [[5.653, 0.0, 0.0], [0.0, 5.653, 0.0], [0.0, 0.0, 7.995]], "positions": [[1.271925, 1.554575, -0.199864], [4.098425, 1.271925, 0.199864], [1.554575, 4.381075, -0.199864], [4.381075, 4.098425, 0.199864], [0.282666, 0.0, 1.99875], [2.543834, 2.8265, 1.99875], [1.271925, 1.554575, 4.197364], [4.098425, 1.271925, 3.797636], [1.554575, 4.381075, 4.197364], [4.381075, 4.098425, 3.797636], [-0.282666, 0.0, 5.99625], [3.109166, 2.8265, 5.99625], [0.0, 0.0, 0.0], [2.8265, 2.8265, 0.0], [0.0, 0.0, 3.9975], [2.8265, 2.8265, 3.9975], [2.8265, 0.0, 1.99875], [0.0, 2.8265, 1.99875], [2.8265, 0.0, 5.99625], [0.0, 2.8265, 5.99625]]}, "structure_after_relaxing_A": {"symbols": ["O", "O", "O", "O", "O", "O", "O", "O", "O", "O", "O", "O", "Sc", "Sc", "Sc", "Sc", "La", "Y", "La", "Y"], "cell": [[5.653, 0.0, 0.0], [0.0, 5.653, 0.0], [0.0, 0.0, 8.017185]], "positions": [[1.106468, 1.728675, 7.497198], [3.967529, 1.140489, 0.43482], [1.685471, 4.512511, 7.582365], [4.546532, 3.924325, 0.519987], [0.558162, 0.320063, 2.004296], [2.11517, 2.987919, 2.004296], [1.106468, 1.728675, 4.52858], [3.967529, 1.140489, 3.573772], [1.685471, 4.512511, 4.443413], [4.546532, 3.924325, 3.488605], [5.094838, -0.320063, 6.012889], [3.53783, 2.665081, 6.012889], [-0.0, -0.0, 0.0], [2.8265, 2.8265, 0.0], [-0.0, -0.0, 4.008592], [2.8265, 2.8265, 4.008592], [2.876827, -0.260937, 2.004296], [-0.089984, 2.540312, 2.004296], [2.776173, 0.260937, 6.012889], [0.089984, 3.112688, 6.012889]]}}, {"material": "K₀.₅Ag₀.₅SbO₃", "is_an_ordered_model_of_an_alloy": true, "strains_along_the_cell_vectors_in_the_plane_percent": [1.6, 1.6], "principal_strains_in_the_plane_percent": [1.6, 1.6], "strain_along_the_growth_percent": -0.57, "mean_bonds_A": {"Sb–O": 2.01}, "mean_B_O_B_angles_degrees": {"in the plane": 164.2, "across the plane": 159.2}, "electronic_permittivity_r2scan": 6.07, "share_of_exact_exchange": 0.165, "orbitals_of_the_edges_r2scan": {"valence": {"O 2p": 0.468, "Ag 4d": 0.524}, "conduction": {"O 2s": 0.099, "O 2p": 0.546, "Sb 5s": 0.17, "K 4s": 0.023, "Ag 5s": 0.03, "Ag 4d": 0.129}}, "gap_eV": {"r²SCAN": 0.276, "HSE06": 0.932, "dielectric-dependent hybrid": 1.019, "that hybrid with spin–orbit coupling": 1.005}, "structure_before_relaxing_A": {"symbols": ["O", "O", "O", "O", "O", "O", "O", "O", "O", "O", "O", "O", "Sb", "Sb", "Sb", "Sb", "K", "Ag", "K", "Ag"], "cell": [[5.653, 0.0, 0.0], [0.0, 5.653, 0.0], [0.0, 0.0, 7.793441]], "positions": [[1.271925, 1.554575, -0.194853], [4.098425, 1.271925, 0.194853], [1.554575, 4.381075, -0.194853], [4.381075, 4.098425, 0.194853], [0.282625, 0.0, 1.94836], [2.543875, 2.8265, 1.94836], [1.271925, 1.554575, 4.091573], [4.098425, 1.271925, 3.701867], [1.554575, 4.381075, 4.091573], [4.381075, 4.098425, 3.701867], [-0.282625, 0.0, 5.84508], [3.109125, 2.8265, 5.84508], [0.0, 0.0, 0.0], [2.8265, 2.8265, 0.0], [0.0, 0.0, 3.89672], [2.8265, 2.8265, 3.89672], [2.8265, 0.0, 1.94836], [0.0, 2.8265, 1.94836], [2.8265, 0.0, 5.84508], [0.0, 2.8265, 5.84508]]}, "structure_after_relaxing_A": {"symbols": ["O", "O", "O", "O", "O", "O", "O", "O", "O", "O", "O", "O", "Sb", "Sb", "Sb", "Sb", "K", "Ag", "K", "Ag"], "cell": [[5.653, 0.0, 0.0], [0.0, 5.653, 0.0], [0.0, 0.0, 7.823066]], "positions": [[1.282812, 1.543696, 7.49424], [4.114102, 1.287751, 0.001543], [1.538898, 4.365249, 7.821523], [4.370188, 4.109304, 0.328825], [0.177841, 0.31179, 1.955766], [2.512353, 2.650271, 1.955766], [1.282812, 1.543696, 4.240358], [4.114102, 1.287751, 3.90999], [1.538898, 4.365249, 3.913075], [4.370188, 4.109304, 3.582708], [5.475159, -0.31179, 5.867299], [3.140647, 3.002729, 5.867299], [0.0, 0.0, -0.0], [2.8265, 2.8265, -0.0], [0.0, 0.0, 3.911533], [2.8265, 2.8265, 3.911533], [2.844191, -0.018443, 1.955766], [0.016655, 2.809451, 1.955766], [2.808809, 0.018443, 5.867299], [-0.016655, 2.843549, 5.867299]]}}], "superlattice": {"thicknesses_A": {"K₀.₅Ag₀.₅SbO₃": 21.5, "La₀.₅Y₀.₅ScO₃": 26.1}, "atoms_held": [1, 3, 6, 8, 11, 14, 17, 20, 23, 26, 29, 31, 34, 36, 39, 42, 45, 48, 51, 53, 56, 59, 63, 66, 70, 73, 76, 79, 82, 85, 89, 92, 95, 98, 102, 105, 108, 111, 115, 118], "structure_before_relaxing_A": {"symbols": ["O", "O", "O", "O", "O", "O", "O", "O", "O", "O", "O", "O", "O", "O", "O", "O", "O", "O", "O", "O", "O", "O", "O", "O", "O", "O", "O", "O", "O", "O", "O", "O", "O", "Sb", "Sb", "Sb", "Sb", "Sb", "Sb", "Sb", "Sb", "Sb", "Sb", "Sb", "K", "K", "K", "Ag", "Ag", "Ag", "K", "K", "Ag", "Ag", "Ag", "O", "O", "O", "O", "O", "O", "O", "O", "O", "O", "O", "O", "O", "O", "O", "O", "O", "O", "O", "O", "O", "O", "O", "O", "O", "O", "O", "O", "O", "O", "O", "O", "O", "O", "O", "O", "O", "O", "O", "Sc", "Sc", "Sc", "Sc", "Sc", "Sc", "Sc", "Sc", "Sc", "Sc", "Sc", "Sc", "Sc", "La", "La", "La", "Y", "Y", "Y", "La", "La", "La", "La", "Y", "Y", "Y"], "cell": [[5.653, 0.0, 0.0], [0.0, 5.653, 0.0], [0.0, 0.0, 47.569283]], "positions": [[1.282812, 1.543696, 47.240457], [1.282812, 1.543696, 7.49424], [1.282812, 1.543696, 15.317306], [4.114102, 1.287751, 7.824609], [4.114102, 1.287751, 15.647675], [1.538898, 4.365249, 47.56774], [1.538898, 4.365249, 7.821523], [1.538898, 4.365249, 15.644589], [4.370188, 4.109304, 8.151891], [4.370188, 4.109304, 15.974957], [0.177841, 0.31179, 1.955766], [0.177841, 0.31179, 9.778832], [0.177841, 0.31179, 17.601898], [2.512353, 2.650271, 1.955766], [2.512353, 2.650271, 9.778832], [2.512353, 2.650271, 17.601898], [1.282812, 1.543696, 4.240358], [1.282812, 1.543696, 12.063424], [1.282812, 1.543696, 19.88649], [4.114102, 1.287751, 3.90999], [4.114102, 1.287751, 11.733056], [4.114102, 1.287751, 19.556122], [1.538898, 4.365249, 3.913075], [1.538898, 4.365249, 11.736141], [1.538898, 4.365249, 19.559207], [4.370188, 4.109304, 3.582708], [4.370188, 4.109304, 11.405774], [4.370188, 4.109304, 19.22884], [5.475159, 5.34121, 5.867299], [5.475159, 5.34121, 13.690365], [3.140647, 3.002729, 5.867299], [3.140647, 3.002729, 13.690365], [3.140647, 3.002729, 21.513431], [-0.0, -0.0, 0.0], [-0.0, -0.0, 7.823066], [-0.0, -0.0, 15.646132], [2.8265, 2.8265, 7.823066], [2.8265, 2.8265, 15.646132], [-0.0, -0.0, 3.911533], [-0.0, -0.0, 11.734599], [-0.0, -0.0, 19.557665], [2.8265, 2.8265, 3.911533], [2.8265, 2.8265, 11.734599], [2.8265, 2.8265, 19.557665], [2.844191, 5.634557, 1.955766], [2.844191, 5.634557, 9.778832], [2.844191, 5.634557, 17.601898], [0.016655, 2.809451, 1.955766], [0.016655, 2.809451, 9.778832], [0.016655, 2.809451, 17.601898], [2.808809, 0.018443, 5.867299], [2.808809, 0.018443, 13.690365], [5.636345, 2.843549, 5.867299], [5.636345, 2.843549, 13.690365], [5.636345, 2.843549, 21.513431], [1.106468, 1.728675, 22.997741], [1.106468, 1.728675, 31.014926], [1.106468, 1.728675, 39.032111], [3.967529, 1.140489, 23.952548], [3.967529, 1.140489, 31.969733], [3.967529, 1.140489, 39.986918], [3.967529, 1.140489, 0.43482], [1.685471, 4.512511, 23.082908], [1.685471, 4.512511, 31.100093], [1.685471, 4.512511, 39.117278], [4.546532, 3.924325, 24.037715], [4.546532, 3.924325, 32.0549], [4.546532, 3.924325, 40.072085], [4.546532, 3.924325, 0.519987], [0.558162, 0.320063, 25.522024], [0.558162, 0.320063, 33.539209], [0.558162, 0.320063, 41.556394], [2.11517, 2.987919, 25.522024], [2.11517, 2.987919, 33.539209], [2.11517, 2.987919, 41.556394], [1.106468, 1.728675, 28.046308], [1.106468, 1.728675, 36.063493], [1.106468, 1.728675, 44.080678], [3.967529, 1.140489, 27.0915], [3.967529, 1.140489, 35.108685], [3.967529, 1.140489, 43.12587], [1.685471, 4.512511, 27.961141], [1.685471, 4.512511, 35.978326], [1.685471, 4.512511, 43.995511], [4.546532, 3.924325, 27.006333], [4.546532, 3.924325, 35.023518], [4.546532, 3.924325, 43.040703], [5.094838, 5.332937, 21.513432], [5.094838, 5.332937, 29.530617], [5.094838, 5.332937, 37.547802], [5.094838, 5.332937, 45.564987], [3.53783, 2.665081, 29.530617], [3.53783, 2.665081, 37.547802], [3.53783, 2.665081, 45.564987], [-0.0, -0.0, 23.517728], [-0.0, -0.0, 31.534913], [-0.0, -0.0, 39.552098], [2.8265, 2.8265, 23.517728], [2.8265, 2.8265, 31.534913], [2.8265, 2.8265, 39.552098], [2.8265, 2.8265, 0.0], [-0.0, -0.0, 27.52632], [-0.0, -0.0, 35.543505], [-0.0, -0.0, 43.56069], [2.8265, 2.8265, 27.52632], [2.8265, 2.8265, 35.543505], [2.8265, 2.8265, 43.56069], [2.876827, 5.392063, 25.522024], [2.876827, 5.392063, 33.539209], [2.876827, 5.392063, 41.556394], [5.563016, 2.540312, 25.522024], [5.563016, 2.540312, 33.539209], [5.563016, 2.540312, 41.556394], [2.776173, 0.260937, 21.513432], [2.776173, 0.260937, 29.530617], [2.776173, 0.260937, 37.547802], [2.776173, 0.260937, 45.564987], [0.089984, 3.112688, 29.530617], [0.089984, 3.112688, 37.547802], [0.089984, 3.112688, 45.564987]]}, "structure_after_relaxing_A": {"symbols": ["O", "O", "O", "O", "O", "O", "O", "O", "O", "O", "O", "O", "O", "O", "O", "O", "O", "O", "O", "O", "O", "O", "O", "O", "O", "O", "O", "O", "O", "O", "O", "O", "O", "Sb", "Sb", "Sb", "Sb", "Sb", "Sb", "Sb", "Sb", "Sb", "Sb", "Sb", "K", "K", "K", "Ag", "Ag", "Ag", "K", "K", "Ag", "Ag", "Ag", "O", "O", "O", "O", "O", "O", "O", "O", "O", "O", "O", "O", "O", "O", "O", "O", "O", "O", "O", "O", "O", "O", "O", "O", "O", "O", "O", "O", "O", "O", "O", "O", "O", "O", "O", "O", "O", "O", "O", "Sc", "Sc", "Sc", "Sc", "Sc", "Sc", "Sc", "Sc", "Sc", "Sc", "Sc", "Sc", "Sc", "La", "La", "La", "Y", "Y", "Y", "La", "La", "La", "La", "Y", "Y", "Y"], "cell": [[5.653, 0.0, 0.0], [0.0, 5.653, 0.0], [0.0, 0.0, 47.569283]], "positions": [[1.169493, 1.508495, 47.032645], [1.282812, 1.543696, 7.49424], [1.291478, 1.530541, 15.324623], [4.114102, 1.287751, 7.824609], [4.124932, 1.303297, 15.676712], [1.5406, 4.414045, 47.132973], [1.538898, 4.365249, 7.821523], [1.522891, 4.350371, 15.62636], [4.370188, 4.109304, 8.151891], [4.350298, 4.123279, 15.960891], [0.259319, 0.251558, 1.93442], [0.177841, 0.31179, 9.778832], [0.215627, 0.290064, 17.598456], [2.513935, 2.708082, 2.017973], [2.512353, 2.650271, 9.778832], [2.46226, 2.681256, 17.604258], [1.272509, 1.530868, 4.26659], [1.282812, 1.543696, 12.063424], [1.333972, 1.488502, 19.936409], [4.124589, 1.269656, 3.866788], [4.114102, 1.287751, 11.733056], [4.045838, 1.188512, 19.518888], [1.547609, 4.375667, 3.96939], [1.538898, 4.365249, 11.736141], [1.655195, 4.44816, 19.71736], [4.39181, 4.105535, 3.593434], [4.370188, 4.109304, 11.405774], [4.43892, 4.048326, 19.105644], [5.459043, 5.347736, 5.880851], [5.475159, 5.34121, 13.690365], [3.156895, 2.98479, 5.86687], [3.140647, 3.002729, 13.690365], [3.222036, 2.918172, 21.434084], [-0.008554, -0.027568, -0.006656], [0.0, 0.0, 7.823066], [-0.002744, -0.006762, 15.635714], [2.8265, 2.8265, 7.823066], [2.822613, 2.828741, 15.634103], [0.013341, -0.008077, 3.922406], [0.0, 0.0, 11.734599], [-0.010032, -0.033371, 19.536132], [2.820361, 2.815531, 3.920621], [2.8265, 2.8265, 11.734599], [2.878133, 2.839904, 19.529629], [2.869232, 5.579777, 1.955106], [2.844191, 5.634557, 9.778832], [2.829871, 5.627578, 17.564277], [0.052292, 2.786433, 2.004443], [0.016655, 2.809451, 9.778832], [0.026867, 2.771926, 17.539642], [2.81934, 0.018996, 5.871637], [2.808809, 0.018443, 13.690365], [5.638665, 2.846979, 5.872955], [5.636345, 2.843549, 13.690365], [5.623765, 2.859934, 21.737978], [1.23233, 1.599028, 23.111005], [1.106468, 1.728675, 31.014926], [1.108213, 1.73075, 39.025382], [3.992923, 1.118676, 23.824058], [3.967529, 1.140489, 31.969733], [3.976514, 1.158372, 39.997704], [4.066195, 1.099722, -0.051165], [1.846889, 4.623673, 23.344561], [1.685471, 4.512511, 31.100093], [1.6843, 4.519417, 39.126372], [4.528192, 3.935286, 24.139153], [4.546532, 3.924325, 32.0549], [4.538433, 3.939915, 40.07929], [4.597698, 3.965062, 0.194518], [0.523248, 0.302492, 25.549185], [0.558162, 0.320063, 33.539209], [0.54183, 0.337248, 41.547286], [2.132072, 2.943161, 25.555052], [2.11517, 2.987919, 33.539209], [2.109333, 2.970801, 41.53672], [1.119227, 1.723096, 28.059005], [1.106468, 1.728675, 36.063493], [1.050037, 1.756271, 44.082674], [3.990761, 1.15622, 27.098725], [3.967529, 1.140489, 35.108685], [3.931271, 1.110715, 43.192103], [1.695162, 4.512037, 27.968392], [1.685471, 4.512511, 35.978326], [1.74686, 4.58671, 43.847254], [4.567551, 3.912504, 27.060236], [4.546532, 3.924325, 35.023518], [4.554788, 3.909415, 43.062819], [5.301272, 5.37837, 21.434385], [5.09528, 5.334319, 29.544737], [5.094838, 5.332937, 37.547802], [5.22435, 5.321768, 45.564003], [3.540918, 2.660602, 29.547063], [3.53783, 2.665081, 37.547802], [3.398487, 2.764737, 45.529789], [0.045363, -0.078133, 23.562945], [0.0, 0.0, 31.534913], [-0.00422, 0.009563, 39.54135], [2.791529, 2.824424, 23.568293], [2.8265, 2.8265, 31.534913], [2.8266, 2.829127, 39.544087], [2.889998, 2.816936, 0.060035], [0.004429, -0.004165, 27.544164], [0.0, 0.0, 35.543505], [0.017092, -0.011905, 43.5158], [2.841014, 2.828828, 27.545036], [2.8265, 2.8265, 35.543505], [2.778087, 2.827165, 43.542963], [2.885793, 5.405843, 25.523309], [2.876827, 5.392063, 33.539209], [2.870929, 5.390086, 41.55364], [5.574739, 2.528495, 25.559169], [5.563016, 2.540312, 33.539209], [5.557508, 2.553159, 41.549937], [2.788025, 0.191745, 21.664206], [2.777388, 0.261605, 29.53574], [2.776173, 0.260937, 37.547802], [2.789705, 0.221907, 45.502551], [0.088866, 3.112778, 29.52386], [0.089984, 3.112688, 37.547802], [-0.03458, 3.017943, 45.631367]]}}, "run_times": ["r²SCAN relaxation of a strained layer in the DFT code, 4 runs (20 atoms): 39 to 99 s each on 16 vCPUs (AMD EPYC, Intel Xeon).", "r²SCAN bands and permittivity of a strained layer in the DFT code, 2 runs (20 atoms): 88 to 157 s each on 16 vCPUs (AMD EPYC, Intel Xeon).", "r²SCAN, HSE06, dielectric-dependent hybrid and spin–orbit levels of a strained layer in the DFT code, 2 runs (20 atoms): 155 to 209 s each on 16 vCPUs (AMD EPYC, Intel Xeon).", "r²SCAN relaxation of the superlattice (120 atoms): 331 s on 16 vCPUs (Intel Xeon)."]}